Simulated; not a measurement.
{"formula": "SrZn2N2", "space_group": "C2/m", "property": "relaxed structure and formation energy", "method": {"name": "r²SCAN", "program": "dft", "known_error": "On compounds other than oxides and halides in our tests, it missed measured formation enthalpies by 0.06 eV per atom and volumes by 1.6% on average. Its competing phases and elements may have used any of our builds. Put on one zero, their energies agreed within 0.13 meV per atom in nine of ten, but about one magnetic run in fifty ended in another state."}, "notes": ["A learned potential took the relaxation's first steps, and DFT finished it. No distortion of lower symmetry was looked for, except any that an order of spins or orbitals brings, so the crystal may be unstable against one.", "The hull is built from a list of measured and predicted phases of these elements, in the same method. Most of those were relaxed by a learned potential and then loosely by DFT, which in a few left the potential's cell as it was.", "A label such as Sr1 counts that element's sites, in the structure's order.", "The formation energy is relative to fcc Sr (ferromagnetic in r²SCAN, unlike the real metal; the moments lower that metal by about 8 meV per Sr atom), hcp Zn and N₂ molecules.", "The relaxed crystal is itself among the listed phases, one from the Materials Project."], "structure": {"cell": {"a": 6.32, "b": 10.253, "c": 6.263, "beta": 90.06}, "sites": [["Sr", "2a", 0, 0, 0], ["Sr", "4h", 0, 0.1759, 0.5], ["Zn", "4i", 0.3712, 0, 0.6501], ["Zn", "8j", 0.1422, 0.3372, 0.8627], ["N", "4i", 0.2654, 0, 0.3221], ["N", "8j", 0.1947, 0.3326, 0.1961]], "relaxed_in": "r²SCAN", "before_relaxation": {"source": "a calculated one from the Alexandria database", "space_group": "C2/m", "cell": {"a": 6.398, "b": 10.404, "c": 6.321, "beta": 90.03}, "sites": [["Sr", "2a", 0, 0, 0], ["Sr", "4h", 0, 0.1753, 0.5], ["Zn", "4i", 0.3687, 0, 0.6492], ["Zn", "8j", 0.1425, 0.3376, 0.8621], ["N", "4i", 0.2614, 0, 0.3217], ["N", "8j", 0.1947, 0.3326, 0.1969]]}}, "values": {"formation_energy_eV_per_atom": -0.399, "energy_above_hull_meV_per_atom": 32, "cohesive_energy_eV_per_atom": 3.26, "band_gap_eV": 0.93, "gap_is_direct": true, "least_direct_gap_eV": 0.93, "density_g_per_cm3": 6.05, "volume_Å3_per_atom": 13.53, "magnetic_order": "none", "dimensions_of_bonding": 3, "is_polar": false, "nearest_neighbours_Å": {"Zn–N": 2.01, "Sr–N": 2.62}, "neighbours": {"Sr1": "6 N (2 at 2.62 and 4 at 2.86 Å) and 6 Zn (4 at 2.94 and 2 at 3.21 Å) [SrN₆ octahedron, angles 74 to 106°]", "Sr2": "6 N (2 at 2.70, 2 at 2.71 and 2 at 2.78 Å) and 6 Zn (2 at 2.95, 2 at 3.10 and 2 at 3.21 Å) [SrN₆ octahedron, angles 80 to 109°]", "Zn1": "4 N (2 at 2.01, 1 at 2.16 and 1 at 2.30 Å), 3 Zn (1 at 2.49 and 2 at 2.74 Å) and 3 Sr (2 at 3.10 and 1 at 3.21 Å) [ZnN₄ tetrahedron, uneven bonds, angles 100 to 117°]", "Zn2": "4 N at 2.06 to 2.16 Å, 3 Zn (1 at 2.49, 1 at 2.74 and 1 at 2.83 Å) and 3 Sr (1 at 2.94, 1 at 2.95 and 1 at 3.21 Å) [ZnN₄ tetrahedron, angles 95 to 121°]", "N1": "4 Zn (2 at 2.11, 1 at 2.16 and 1 at 2.30 Å) and 3 Sr (1 at 2.62 and 2 at 2.70 Å)", "N2": "4 Zn at 2.01 to 2.16 Å and 3 Sr (1 at 2.71, 1 at 2.78 and 1 at 2.86 Å)"}, "shortest_distances_of_other_pairs_Å": {"Sr–Sr": 3.51}, "lowest_mixture_of_other_formulas": [{"formula": "SrN2", "space_group": "I4/mmm", "share_of_atoms": 0.506, "formation_energy_eV_per_atom": -0.654, "structure_is_from": "the Materials Project"}, {"formula": "Sr4Zn51", "space_group": "R-3", "share_of_atoms": 0.431, "formation_energy_eV_per_atom": -0.219, "structure_is_from": "the Materials Project"}, {"formula": "N2", "space_group": "Pa-3", "share_of_atoms": 0.063, "formation_energy_eV_per_atom": -0.016, "structure_is_from": "the Materials Project"}], "energy_above_that_mixture_meV_per_atom": 27}, "measured": ["Measured on Sr(ZnN)2 (P-3m1): band gap 1.6 eV (powder)."], "notes_on_the_results": {"notes": ["Through its 6 N, Sr1 shares edges with 4 Sr and 6 Zn, and corners with 4 Sr (Sr–N–Sr 160°) and 12 Zn. Through its 6 N, Sr2 shares edges with 5 Sr and 6 Zn, and corners with 2 Sr (Sr–N–Sr 160°) and 12 Zn. Through its 4 N, each Zn shares edges with 3 Sr and 3 Zn, and corners with 6 Sr and 6 Zn (Zn–N–Zn 104 to 156°).", "The crystal lies 32 meV per atom above another structure of this formula, one from the Materials Project in space group P-3m1. That structure has a formation energy of −0.431 eV per atom and 13.4 Å³ per atom, and is listed with 5 atoms in its primitive cell. On its own mesh of k-points, that structure's gap is 0.9 eV in r²SCAN (a full calculation, which looks between those k-points, may find it up to 1 eV narrower, or closed).", "No moments survive from a start with parallel spins.", "The band gap is direct, at Γ.", "At its size, the gap in r²SCAN is typically 20 to 40% too narrow, by our tests, and can be under half the real one."]}, "run_times": {"relaxation_and_ground_state": ["The learned potential PET-MAD, first guess at the structure, which DFT may not use (15 atoms): 12 s on 4 vCPUs (Intel Xeon).", "r²SCAN single point, 2 runs (15 atoms): 25 s (45 k-points, spin-polarised) and 36 s (180 k-points) on 4 vCPUs (Intel Xeon).", "r²SCAN single point (15 atoms, 6×6×6 k-mesh): 11 s on 16 vCPUs (Intel Xeon).", "r²SCAN relaxation (15 atoms, 90 k-points, 5 steps): 10 s on 16 vCPUs (Intel Xeon).", "r²SCAN single point with band energies (15 atoms, 5×5×5 k-mesh, bands at 168 k-points): 10 s on 16 vCPUs (AMD EPYC).", "r²SCAN single point with band energies (15 atoms, 5×5×5 k-mesh, bands at 5 k-points): 23 s on 4 vCPUs (Intel Xeon).", "Together these used 15 vCPU-minutes."]}}